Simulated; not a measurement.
{"series": "Metals at charge +4 in amorphous HfSiO₄", "what_changes": "the metal", "about": "These values are gathered from the members' own records, and the series may have further members that aren't given here. A pair of members is compared in the methods that have both. The methods disagree on it if two put it in opposite orders, each by more than any stated margin, and it's otherwise too close to tell if one is within that margin. Signs are counted likewise. A percentage is null where the mean size is within the margin. Agreement between methods doesn't show that they're right.", "quantities": [{"quantity": "the barrier to moving 10 Å from the lowest site, in eV", "methods_and_checks": ["Plane-wave PAW DFT, at Γ, as means over one to four periodic amorphous cells. The cells were quenched by a learned potential, or built by bond switching with an assumed chemistry and annealed by one, and then relaxed by DFT. r²SCAN found the structures. The other methods are single points at its lowest sites and its one or two highest tops, and may themselves prefer others. DD-PBE0 is PBE0 with 1/ε∞ of exact exchange. The guest is one added atom, and a charge is the whole cell's. The barriers missed their check, as singly charged ions' barriers in SiO₂ and As₂Se₃ were about a quarter too low, and most other films and charges are unchecked. Cells scatter by about 20%, and barriers over 2.8 eV are usually too high, as lower chains are missed."], "members": [{"member": "Zr", "note": "r²SCAN's cells give 3.49, 3.40 and 3.27. Some have doubts on their state or path.", "r²SCAN": 3.39, "r²SCAN+rVV10": 3.36, "PBEsol": 3.23, "HSE06": 3.47, "DD-PBE0": 3.59}, {"member": "Hf", "note": "r²SCAN's cells give 3.43, 3.59 and 3.62. Some have doubts on their state or path.", "r²SCAN": 3.55, "r²SCAN+rVV10": 3.55, "PBEsol": 3.41, "HSE06": 3.54, "DD-PBE0": 3.62}], "agreement": {"margin": 0.15, "all methods": {"on_each_member's_sign": {"agree": 2, "disagree": 0}, "on_each_pair's_order": {"agree": 0, "disagree": 0, "too_close_to_tell": 1}}, "r²SCAN+rVV10 against r²SCAN": {"on_each_member's_sign": {"agree": 2, "disagree": 0}, "on_each_pair's_order": {"agree": 1, "disagree": 0}, "mean_difference": -0.015, "mean_absolute_difference_as_percent_of_the_mean_size": 0.4, "mean_absolute_difference_in_changes_between_members_as_percent_of_their_mean_size": 18.8}, "PBEsol against r²SCAN": {"on_each_member's_sign": {"agree": 2, "disagree": 0}, "on_each_pair's_order": {"agree": 1, "disagree": 0}, "mean_difference": -0.15, "mean_absolute_difference_as_percent_of_the_mean_size": 4.3, "mean_absolute_difference_in_changes_between_members_as_percent_of_their_mean_size": 12.5}, "HSE06 against r²SCAN": {"on_each_member's_sign": {"agree": 2, "disagree": 0}, "on_each_pair's_order": {"agree": 0, "disagree": 0, "too_close_to_tell": 1}, "mean_difference": 0.035, "mean_absolute_difference_as_percent_of_the_mean_size": 1.3, "mean_absolute_difference_in_changes_between_members_as_percent_of_their_mean_size": 56.3}, "DD-PBE0 against r²SCAN": {"on_each_member's_sign": {"agree": 2, "disagree": 0}, "on_each_pair's_order": {"agree": 0, "disagree": 0, "too_close_to_tell": 1}, "mean_difference": 0.135, "mean_absolute_difference_as_percent_of_the_mean_size": 3.9, "mean_absolute_difference_in_changes_between_members_as_percent_of_their_mean_size": 81.2}}}]}